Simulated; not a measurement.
{"formula": "As2O3", "space_group": "C2", "property": "relaxed structure and formation energy", "method": {"name": "r²SCAN+rVV10", "program": "dft", "known_error": "On layered crystals in our tests, it missed measured formation enthalpies by 0.08 eV per atom and volumes by 1.9% on average. Its competing phases and elements may have used any of our builds. Put on one zero, their energies agreed within 0.13 meV per atom in nine of ten, but about one magnetic run in fifty ended in another state."}, "notes": ["The hull is built from a list of measured and predicted phases of these elements, in the same method. Most of those were relaxed by a learned potential and then loosely by DFT, which in a few left the potential's cell as it was.", "A label such as O1 counts that element's sites, in the structure's order.", "The formation energy is relative to grey As and O₂ molecules.", "The gap in r²SCAN+rVV10 is typically 20 to 30% too narrow, by our tests."], "caution": "Some of these results are doubtful; see the notes after them.", "structure": {"cell": {"a": 8.395, "b": 4.463, "c": 5.218, "beta": 122.46}, "sites": [["As", "4c", 0.2197, 0, 0.1869], ["O", "2a", 0, 0.1994, 0], ["O", "4c", 0.1514, 0.7976, 0.8418]], "relaxed_in": "r²SCAN+rVV10", "before_relaxation": {"source": "a calculated one from the Alexandria database", "space_group": "P1", "cell": {"a": 4.61, "b": 4.962, "c": 5.113, "alpha": 79.99, "beta": 83.86, "gamma": 62.52}, "sites": [["As", "1a", 0, 0, 0], ["As", "1a", 0.3302, 0.4173, 0.6792], ["O", "1a", 0.1477, 0.1614, 0.6931], ["O", "1a", 0.5663, 0.2543, 0.986], ["O", "1a", 0.9806, 0.7072, 0.8404]]}}, "values": {"formation_energy_eV_per_atom": -1.285, "energy_above_hull_meV_per_atom": 15, "cohesive_energy_eV_per_atom": 4.22, "band_gap_eV": 3.69, "gap_is_direct": false, "least_direct_gap_eV": 4.15, "density_g_per_cm3": 3.98, "volume_Å3_per_atom": 16.5, "magnetic_order": "none", "dimensions_of_bonding": 2, "is_polar": true, "nearest_neighbours_Å": {"As–O": 1.77}, "neighbours": {"As": "3 O (1 at 1.77, 1 at 1.79 and 1 at 1.81 Å) [AsO₃ trigonal pyramid]", "O1": "2 As at 1.79 Å (120° apart)", "O2": "2 As at 1.77 and 1.81 Å (125° apart)"}, "lowest_mixture_of_other_formulas": [{"formula": "As4O7", "space_group": "P2_1/c", "share_of_atoms": 0.943, "formation_energy_eV_per_atom": -1.244, "structure_is_by_analogy": true}, {"formula": "As", "share_of_atoms": 0.057}], "energy_above_that_mixture_meV_per_atom": -112}, "measured": ["Measured on As2O3 (phase not stated): band gap 4.0 eV (approximate value).", "Measured on As2O3 (monoclinic, P21/c): band gap 4.0 eV.", "Measured on As2O3 (phase not stated): cohesive energy 4.16 eV per atom (heats of formation).", "Measured on As2O3 (phase not stated): density 3870 kg/m³.", "Measured on As4O6 (phase not stated): density 3.865 g/cm³ (289 K, specific gravity 60/60 F).", "Measured on As2O3 (arsenolite (cubic), Fd-3m): density 3.865 g/cm³ (298 K).", "Measured on As2O3 (phase not stated): formation enthalpy -657 kJ/mol (298 K).", "Measured on As2O3 (claudetite (monoclinic), P21/c): formation enthalpy -1.3591 eV/atom (298 K).", "Measured on As2O3 (phase not stated): formation enthalpy -157 kcal/mol (298 K).", "Measured on As2O3 (P21/c): volume 15.74 Å³/atom (diffraction).", "Measured on As2O3 (P21/c): volume 15.30 Å³/atom (diffraction).", "Measured on As2O3 (P21/c): volume 16.34 Å³/atom (298 K, diffraction)."], "notes_on_the_results": {"notes": ["DFT reaches this structure both by itself and after a learned potential has taken the relaxation's first steps. No distortion of lower symmetry was looked for, except any that an order of spins or orbitals brings, so the crystal may be unstable against one.", "The crystal's relaxation began in space group P1 with 5 atoms in the primitive cell, and ended within 0.03 Å of the higher symmetry of space group C2.", "Through its 3 O, As shares corners with 3 As (As–O–As 120 to 125°).", "The strongest bonds, judged by their lengths, form layers, and the shortest contact between those is O–O at 3.07 Å.", "The crystal lies 15 meV per atom above another structure of this formula, a measured one (COD 9009693) in space group P2_1/c. That structure has a formation energy of −1.299 eV per atom and 15.3 Å³ per atom, and is listed with 20 atoms in its primitive cell. On its own mesh of k-points, that structure's gap is 4.2 eV in r²SCAN+rVV10.", "No moments survive from a start with parallel spins.", "The band gap is indirect, from Γ to the zone-boundary point k = (1, 0, 0). The least direct gap lies at Γ. Here k is in the reciprocal axes of the conventional cell."]}, "run_times": {"relaxation_and_ground_state": ["The learned potential PET-MAD, first guess at the structure, which DFT may not use (5 atoms): 23 s on 4 vCPUs (AMD EPYC).", "r²SCAN+rVV10 single point, 2 runs (5 atoms, spin-polarised): 10 s (100 k-points) and 13 s (120 k-points) on 4 vCPUs (AMD EPYC).", "r²SCAN+rVV10 relaxation, 4 runs (5 atoms): from 9 s (5×5×5 k-mesh, 2 steps) to 20 s (100 k-points, 11 steps) on 4 vCPUs (AMD EPYC), summing to 57 s.", "r²SCAN+rVV10 relaxation (5 atoms, 504 k-points, 2 steps): 10 s on 16 vCPUs (AMD EPYC).", "r²SCAN+rVV10 single point with band energies (5 atoms, 5×5×5 k-mesh, bands at 373 k-points): 7 s on 16 vCPUs (AMD EPYC).", "r²SCAN+rVV10 single point with band energies, 2 runs (5 atoms, 5×5×5 k-mesh): 7 s (bands at 15 k-points) and 10 s (bands at 29 k-points) on 4 vCPUs (AMD EPYC).", "Together these used 13 vCPU-minutes."]}}